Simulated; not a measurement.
{"step": "IrH(PF3)2* → Ir(PF3)2* + H*", "face": "IrAl(110)", "about": "Part of a network of reactions for the thermal atomic layer deposition of IrAl on itself. The slab was cut from the crystal at rev-vdW-DF2's lattice (a = 3.006 Å), and is 6.5 Å thick, with its lowest 50% of atoms held and Al and Ir outermost. In rev-vdW-DF2 it had the lowest surface energy, by only 1 to 3%, of 8 endings of 5 low-index faces that aren't polar, each in its smallest cell, at chemical potentials midway between those of the film's equilibria with its two neighbouring solids. In rev-vdW-DF2's tests of this slab with Cl, CO and an adatom, a finer k-mesh than the energies' moved an energy of adsorption by up to 0.04 eV (2.2%), a wider cell (where the site was the same) by 0.02 eV (1.0%), and more held layers by 0.08 eV (4.1%), where the percentages are of those energies' mean size.", "method": "Plane-wave PAW DFT in our DFT code. rev-vdW-DF2 made the structures and vibrations, from starts that learned potentials proposed, and r²SCAN+rVV10, optB88-vdW and RPBE are single points on those structures. optB88-vdW is close kin to rev-vdW-DF2, so their agreement shows little, and RPBE has no dispersion, so it binds large fragments too weakly. A star marks what is adsorbed. Each fragment is alone in its cell on a clean face, where a film that grows is crowded and rough. Energies are electronic, with no zero-point energy unless they say so. The slab is Al32Ir32, with its lowest 32 atoms held, in a cell of 1.02 nm² by 25 Å, with a dipole correction. Its k-mesh is 2×2 shifted for structures and 3×3 for energies, which are extrapolated from a Gaussian smearing of 0.2 eV. Each energy had a search for lower electronic states. rev-vdW-DF2's also tested for a magnet, and the other methods have spin only where it found one. Wavenumbers are with the slab held still, so by the reduced mass the stretch of a bond to one of its atoms is too low, by up to about half where that atom is much the lighter. Reactants and products are each at their lowest found, and apart, from runs that aren't among those timed here. Atoms count as bonded within 1.22 times the sum of their covalent radii plus 0.1 Å, and hollows of different stacking aren't told apart.", "search": "The learned potential PET-MAD began 18 scans and 40 guesses with the bonds half made, and refined the lowest, which it also tried at 24 other places. Another learned potential climbed from 32 copies of the lowest tops. DFT tried 3 of the lowest paths, and a lower one may exist. Moves between sites and conformers are taken to be faster than the step. One calculator jumped between all these structures, which is the likely cause of any warning on its trajectory's energy.", "known_errors": ["Against 15 barriers of small molecules on Ru, Rh, Ir and NiAl, derived from measurements (three are those of functionals that match molecular beams, one of them RPBE), the mean absolute error was 0.41 eV (46% of the mean size) in rev-vdW-DF2, 0.50 (55%) in r²SCAN+rVV10, 0.35 (39%) in optB88-vdW and 0.16 (18%) in RPBE. On average rev-vdW-DF2 put the 7 from the gas 0.56 eV (77%) too low, the 5 splittings on the surface 0.29 eV (31%) too low and the 3 recombinations 0.28 eV (22%) too high. In rev-vdW-DF2, 29 differences between them of over 0.2 eV (0.87 on average) were 58% off, and 86% had the right sign. So rev-vdW-DF2 missed our pass mark (0.2 eV and 25%, with differences under 50% off and 85% right in sign). RPBE met it. Trends between faces are barely tested. No measured case had a halogen, a precursor or a large ligand, or was on Mo or a silicide.", "In all 26 whole reactions that were checked against tabulated enthalpies (of metal halides, carbonyls and RuO₄), all four methods put the way from the gaseous precursor to the film too far uphill, by a mean 1.6 to 1.9 eV a molecule (47% to 57% of the mean size). Their spread doesn't show this error, and how it's shared among the steps is unknown.", "A random 162 steps were searched again on PET-MAD alone, about three times as hard and from another seed. In rev-vdW-DF2 its top was over 0.1 eV lower (about 14% of a typical barrier) in 24, and that much higher in 11. Only 10 of the lower ones were converged saddles that lead to the products, and those were at most 0.5 eV lower.", "As a test of the program alone, VASP made r²SCAN+rVV10 single points on the same structures for 1099 steps of smaller fragments without spin. Its barriers differed from our DFT code's by a mean 0.004 eV (0.6% of their mean size), and by at most 0.03."], "outcome": "The top is a saddle that was converged on DFT's forces, with a negative curvature along its mode. DFT relaxations from its two sides gave the structures before and after it. Those could stop at 0.05 eV/Å, so either may be a shelf and no true minimum.", "top_above_the_reactants_eV": {"rev-vdW-DF2": 0.05, "r²SCAN+rVV10": 0.03, "optB88-vdW": 0.04, "RPBE": 0.16, "range": "0.13 eV, of values near zero (0.02 eV without RPBE)"}, "reaction_energy_eV": {"rev-vdW-DF2": -0.32, "r²SCAN+rVV10": -0.36, "optB88-vdW": -0.35, "RPBE": -0.14, "range": "0.22 eV, 75% of their mean size (0.04 eV without RPBE)", "signs": "agree"}, "rates": {"about": "By transition-state theory, at kT/h over the highest in free energy of the top and the two sides, with no tunnelling, diffusion or count of equivalent paths. Where two fragments meet, a constant is per site, and is to be multiplied by both coverages. The adsorbate's atoms vibrate harmonically on a rigid slab, with imaginary modes and those under 50 cm⁻¹ raised to that, which understates the entropy of what is loosely bound.", "°C": [200, 300, 400], "forward": {"rev-vdW-DF2_zero_point_change_to_the_top_eV": -0.03, "rev-vdW-DF2_prefactor_over_the_top_at_300_°C_per_s": "6.8e+12", "log10_rate_constant_per_s": {"rev-vdW-DF2": [12.6, 12.7, 12.7], "r²SCAN+rVV10": [12.8, 12.9, 12.9], "optB88-vdW": [12.7, 12.7, 12.8], "RPBE": [11.4, 11.7, 11.9], "range": [1.4, 1.2, 1.0], "range_without_RPBE": [0.2, 0.2, 0.2]}}, "backward": {"rev-vdW-DF2_zero_point_change_to_the_top_eV": -0.01, "rev-vdW-DF2_prefactor_over_the_top_at_300_°C_per_s": "3.0e+12", "log10_rate_constant_per_s": {"rev-vdW-DF2": [8.6, 9.3, 9.8], "r²SCAN+rVV10": [8.4, 9.1, 9.6], "optB88-vdW": [8.4, 9.1, 9.6], "RPBE": [9.3, 9.8, 10.2], "range": [0.9, 0.7, 0.6], "range_without_RPBE": [0.2, 0.2, 0.2]}}}, "in_rev-vdW-DF2": {"apart": {"IrH(PF3)2*": "Ir to 1 Al and 2 Ir; H to 1 Ir", "Ir(PF3)2*": "Ir to 2 Al and 2 Ir", "H*": "H to 1 Ir"}, "along_the_path": {"before": {"eV_against_the_top_on_the_structures_mesh": -0.04, "parting_Ir1–H10_Å": 1.86, "bonded": "Ir to 2 Al and 2 Ir; H to 1 Ir"}, "top": {"eV_against_the_top_on_the_structures_mesh": 0.0, "parting_Ir1–H10_Å": 2.24, "bonded": "Ir to 2 Al and 2 Ir; H to 1 Ir"}, "after": {"eV_against_the_top_on_the_structures_mesh": -0.23, "parting_Ir1–H10_Å": 3.22, "bonded": "Ir to 2 Al and 2 Ir; H to 1 Ir"}}, "at_the_top": {"bonds_to_the_slab_Å": {"Ir1–Al(s)": [2.45, 2.56], "Ir1–Ir(s)": [2.88, 2.93], "H10–Ir(s)": [1.63]}, "own_bonds_Å": {"Ir1–P3": 2.21, "F2–P3": 1.57, "P3–F4": 1.57, "P3–F5": 1.58, "Ir1–P7": 2.17, "F6–P7": 1.59, "P7–F8": 1.58, "P7–F9": 1.58}, "bader_charge_e": -0.83, "bader_charges_e": {"Ir1": -0.86, "F2": -0.79, "P3": 2.46, "F4": -0.79, "F5": -0.8, "F6": -0.79, "P7": 2.44, "F8": -0.81, "F9": -0.81}, "work_function_eV": {"clean": 5.22, "with_it": 5.42}, "d_band_centre_of_the_bonded_atoms_when_clean_eV": -1.69, "largest_move_of_a_slab_atom_Å": 0.18, "wavenumbers_cm-1": "430i 22 29 36 41 53 76 79 96 112 186 200 216 222 242 265 335 350 360 374 490 511 528 790 803 821 830 840 857 1958", "structure_Å": "Ir1 0.00 0.00 1.83; F2 -0.64 -1.99 4.29; P3 0.56 -1.36 3.48; F4 1.38 -0.79 4.70; F5 1.38 -2.68 3.26; F6 -1.35 0.96 4.55; P7 -1.49 1.09 2.97; F8 -3.03 0.74 2.92; F9 -1.60 2.67 2.95; H10 1.97 -0.98 1.46; Al(s) 0.97 1.44 -0.05; Al(s) -0.94 -1.25 -0.05; Ir(s) -1.65 1.33 -0.19; Ir(s) 1.78 -1.09 -0.16"}}, "run_times": ["a search for a fragment's poses with the learned potential PET-MAD (74 atoms): 441 s on 16 vCPUs (AMD EPYC).", "a search for a step's saddles with the learned potential PET-MAD (74 atoms): 225 s on 16 vCPUs (AMD EPYC).", "rev-vdW-DF2 search for a saddle and its ends in our DFT code, with the learned potential PET-MAD choosing the steps (74 atoms): 576 s on 16 vCPUs (AMD EPYC).", "rev-vdW-DF2 relaxation of a slab in our DFT code (64 atoms): 18 s on 16 vCPUs (AMD EPYC).", "rev-vdW-DF2 single point on a slab in our DFT code, with a search for lower electronic states, 3 runs (64 to 74 atoms): 13 to 246 s each on 16 vCPUs (AMD EPYC).", "r²SCAN+rVV10 single point on a slab in our DFT code, with a search for lower electronic states, 2 runs (64 to 74 atoms): 79 to 105 s each on 16 vCPUs (AMD EPYC).", "optB88-vdW single point on a slab in our DFT code, with a search for lower electronic states, 2 runs (64 to 74 atoms): 30 to 54 s each on 16 vCPUs (AMD EPYC, Intel Xeon).", "RPBE single point on a slab in our DFT code, with a search for lower electronic states, 2 runs (64 to 74 atoms): 19 to 27 s each on 16 vCPUs (AMD EPYC).", "searches for saddles and their ends with a learned potential, and not DFT (74 atoms): 19 s on one shared H100.", "rev-vdW-DF2 force constants of an adsorbate by finite differences in our DFT code, 2 runs (74 atoms): 285 to 643 s each on 16 vCPUs (AMD EPYC, Intel Xeon)."]}